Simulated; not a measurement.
{"fragment": "HCHO", "formula": "CH2O", "face": "Ir(211)", "about": "Part of a network of reactions for the thermal atomic layer deposition of Ir on itself. The slab was cut from the crystal at rev-vdW-DF2's lattice (a = 3.859 Å), and is 8.5 Å thick, with its lowest 50% of atoms held. It has (111) terraces three atoms wide, between (100) steps. In rev-vdW-DF2's tests of this slab with Cl, CO and an adatom, a finer k-mesh than the energies' moved an energy of adsorption by up to 0.008 eV (0.4%), a wider cell (where the site was the same) by 0.009 eV (0.5%), and more held layers by 0.02 eV (1.2%), where the percentages are of those energies' mean size.", "method": "Plane-wave PAW DFT. rev-vdW-DF2 made the structures and vibrations, from starts that learned potentials proposed, and r²SCAN+rVV10, optB88-vdW and RPBE are single points on those structures. optB88-vdW is close kin to rev-vdW-DF2, so their agreement shows little, and RPBE has no dispersion, so it binds large fragments too weakly. A star marks what is adsorbed. Each fragment is alone in its cell on a clean face, where a film that grows is crowded and rough. Energies are electronic, with no zero-point energy unless they say so. The slab is Ir72, with its lowest 36 atoms held, in a cell of 1.09 nm² by 25 Å, with a dipole correction. Its k-mesh is 2×2 shifted for structures and 3×3 shifted for energies, which are extrapolated from a Gaussian smearing of 0.2 eV. Each energy had a search for lower electronic states. rev-vdW-DF2's also tested for a magnet, and the other methods have spin only where it found one. Free molecules and solids were relaxed in rev-vdW-DF2 too, in cells and meshes of their own, and each method has one cutoff for them and the slab. Atoms count as bonded within 1.22 times the sum of their covalent radii plus 0.1 Å, and hollows of different stacking aren't told apart. Wavenumbers are with the slab held still, so by the reduced mass the stretch of a bond to one of its atoms is too low, by up to about half where that atom is much the lighter.", "search": "The learned potential PET-MAD relaxed 40 starts, which were made by docking it at random sites. It then tried 16 changes to the lowest. Another learned potential relaxed 96 more starts. DFT relaxed 5 of the proposed structures.", "known_errors": ["Against 9 binding energies of H, O and small molecules on Ru, Rh and Ir, derived from measurements, the mean absolute error was 0.33 eV (29% of the mean size) in rev-vdW-DF2, 0.49 (43%) in r²SCAN+rVV10, 0.33 (29%) in optB88-vdW and 0.29 (25%) in RPBE. In rev-vdW-DF2, all of them were too strong. RPBE's error is mostly that of NH₃ and two alkanes, which it binds too weakly or not at all. In rev-vdW-DF2, 7 differences between them of over 0.2 eV (0.61 on average) were 25% off, and 100% had the right sign. So rev-vdW-DF2 missed our pass mark (0.2 eV and 25%, with differences under 50% off and 85% right in sign). Trends between faces are barely tested. No measured case had a halogen, a precursor or a large ligand, or was on Mo or a compound.", "A random 75 early fragments were searched again, about three times as hard and from another seed. In rev-vdW-DF2 that found a state over 0.1 eV lower (3% of a mean formation energy) in 6 of them, by at most 0.8 eV. The larger ones among them had had about 50 to 65 starts on PET-MAD, where later ones have 112."], "first_starts_that_became_something_else_on_PET-MAD": {"HCO* + H*": 4}, "adsorption_energy_eV": {"reaction": "HCHO(g) → HCHO*", "rev-vdW-DF2": -1.8, "r²SCAN+rVV10": -2.05, "optB88-vdW": -1.75, "RPBE": -1.19, "range": "0.86 eV, 51% of their mean size (0.30 eV without RPBE)", "signs": "agree"}, "formation_energy_eV": {"reaction": "CH4(g) + H2O(g) → HCHO* + 2 H2(g)", "rev-vdW-DF2": 0.54, "r²SCAN+rVV10": 0.56, "optB88-vdW": 0.51, "RPBE": 1.18, "range": "0.67 eV, 96% of their mean size (0.05 eV without RPBE)", "signs": "agree"}, "desorption": {"about": "Whole, by detailed balance with an ideal gas, assuming that every collision sticks with no barrier, on 15 sites a nm². It may react sooner. The adsorbate's atoms vibrate harmonically on a rigid slab, with imaginary modes and those under 50 cm⁻¹ raised to that, which understates the entropy of what is loosely bound.", "°C": [200, 300, 400], "rev-vdW-DF2_zero_point_change_on_adsorbing_eV": 0.07, "free_energy_of_adsorption_at_10_Pa_eV": {"rev-vdW-DF2": [-0.53, -0.27, -0.02], "r²SCAN+rVV10": [-0.77, -0.52, -0.27], "optB88-vdW": [-0.48, -0.22, 0.03], "RPBE": [0.08, 0.34, 0.59]}, "log10_rate_constant_per_s": {"rev-vdW-DF2": [-1.4, 1.7, 3.9], "r²SCAN+rVV10": [-4.1, -0.4, 2.1], "optB88-vdW": [-0.9, 2.1, 4.3], "RPBE": [5.0, 7.1, 8.5], "range": [9.1, 7.5, 6.4], "range_without_RPBE": [3.2, 2.5, 2.2]}}, "in_rev-vdW-DF2": {"bonded": "C to 1 Ir; O to 1 Ir", "bonds_to_the_slab_Å": {"C1–Ir(s)": [2.1], "O4–Ir(s)": [1.95]}, "own_bonds_Å": {"C1–H2": 1.1, "C1–H3": 1.11, "C1–O4": 1.39}, "bader_charge_e": -0.4, "bader_charges_e": {"C1": 0.38, "H2": 0.06, "H3": 0.06, "O4": -0.9}, "work_function_eV": {"clean": 5.53, "with_it": 5.41}, "d_band_centre_of_the_bonded_atoms_when_clean_eV": -1.9, "largest_move_of_a_slab_atom_Å": 0.07, "wavenumbers_cm-1": "93 186 208 470 509 571 911 1094 1121 1361 2864 2953", "poses_and_their_eV_above_it_on_the_structures_mesh": [["C to 1 Ir; O to 1 Ir", 0.0], ["C to 1 Ir; O to 2 Ir", 0.23], ["C to 1 Ir; O to 2 Ir", 0.28], ["C to 1 Ir; O to 2 Ir", 0.31]], "structure_Å": "C1 0.00 0.00 1.86; H2 0.34 1.03 2.07; H3 -0.77 -0.34 2.57; O4 1.07 -0.88 1.82; Ir(s) -1.05 -0.05 0.05; Ir(s) 1.05 -1.75 0.07"}, "run_times": ["a search for a fragment's poses with the learned potential PET-MAD (76 atoms): 125 s on 16 vCPUs (AMD EPYC).", "relaxations with a learned potential, and not DFT (76 atoms): 9 s on one shared H100.", "rev-vdW-DF2 relaxation of a slab, 6 runs (72 to 76 atoms): 37 to 136 s each on 16 vCPUs (AMD EPYC).", "rev-vdW-DF2 single point on a slab, with a search for lower electronic states, 3 runs (72 to 76 atoms): 23 to 314 s each on 16 vCPUs (AMD EPYC).", "r²SCAN+rVV10 single point on a slab, with a search for lower electronic states, 2 runs (72 to 76 atoms): 120 to 189 s each on 16 vCPUs (AMD EPYC).", "optB88-vdW single point on a slab, with a search for lower electronic states, 2 runs (72 to 76 atoms): 45 to 48 s each on 16 vCPUs (AMD EPYC).", "RPBE single point on a slab, with a search for lower electronic states, 2 runs (72 to 76 atoms): 37 to 55 s each on 16 vCPUs (AMD EPYC).", "rev-vdW-DF2 force constants of an adsorbate by finite differences in the DFT code (76 atoms): 474 s on 16 vCPUs (AMD EPYC)."]}